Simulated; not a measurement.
{"formula": "SiCl3F", "space_group": "Pnma", "property": "relaxed structure and formation energy", "method": {"name": "r²SCAN+rVV10", "program": "dft", "known_error": "On crystals of molecules or chains in our tests, it missed measured formation enthalpies by 0.07 eV per atom and volumes by 3% on average. Its competing phases and elements may have used any of our builds. Put on one zero, their energies agreed within 0.13 meV per atom in nine of ten, but about one magnetic run in fifty ended in another state."}, "notes": ["DFT took every step of the relaxation. No distortion of lower symmetry was looked for, except any that an order of spins or orbitals brings, so the crystal may be unstable against one.", "The hull is built from a list of measured and predicted phases of these elements, in the same method. Most of those were relaxed by a learned potential and then loosely by DFT, which in a few left the potential's cell as it was.", "The cohesive energy is relative to free atoms, and not to free molecules.", "A label such as Cl1 counts that element's sites, in the structure's order.", "The formation energy is relative to diamond Si, Cl₂ molecules and F₂ molecules.", "Our list of phases has no other structure of this formula, so none was compared.", "In a crystal of molecules, the gap in r²SCAN+rVV10 was typically 35 to 45% narrower than by G₀W₀ in our tests."], "caution": "Some of these results are doubtful; see the notes after them.", "structure": {"cell": {"a": 9.08, "b": 9.224, "c": 6.234}, "sites": [["Si", "4c", 0.0571, 0.25, 0.0998], ["Cl", "4c", 0.1695, 0.25, 0.8218], ["Cl", "8d", 0.1013, 0.0696, 0.2701], ["F", "4c", 0.3873, 0.25, 0.4525]], "relaxed_in": "r²SCAN+rVV10", "before_relaxation": {"source": "a calculated one, made by putting other elements into a structure from the Materials Project or the Crystallography Open Database and relaxing it with the learned potential PET-OMat", "space_group": "Pnma", "cell": {"a": 9.791, "b": 10.426, "c": 6.727}, "sites": [["Si", "4c", 0.0603, 0.25, 0.1096], ["Cl", "4c", 0.1922, 0.25, 0.8779], ["Cl", "8d", 0.0834, 0.09, 0.2771], ["F", "4c", 0.4081, 0.25, 0.4781]]}}, "values": {"formation_energy_eV_per_atom": -1.959, "energy_above_hull_meV_per_atom": 17, "cohesive_energy_eV_per_atom": 3.89, "band_gap_eV": 6.46, "gap_is_direct": false, "least_direct_gap_eV": 6.49, "density_g_per_cm3": 1.95, "volume_Å3_per_atom": 26.1, "magnetic_order": "none", "dimensions_of_bonding": 0, "is_polar": false, "nearest_neighbours_Å": {"Si–F": 1.58, "Si–Cl": 2.01}, "neighbours": {"Si": "1 F at 1.58 Å and 3 Cl at 2.01 Å [SiFCl₃ tetrahedron]", "Cl1": "1 Si at 2.01 Å", "Cl2": "1 Si at 2.01 Å", "F": "1 Si at 1.58 Å"}, "lowest_mixture_of_other_formulas": [{"formula": "SiCl4", "space_group": "P2_1/c", "share_of_atoms": 0.75, "formation_energy_eV_per_atom": -1.5, "structure_is_from": "the Materials Project"}, {"formula": "SiF4", "space_group": "I-43m", "share_of_atoms": 0.25, "formation_energy_eV_per_atom": -3.401, "structure_is_from": "the Materials Project"}], "energy_above_that_mixture_meV_per_atom": 17}, "notes_on_the_results": {"notes": ["The crystal's relaxation moved far from the starting structure.", "The strongest bonds, judged by their lengths, form separate SiCl₃F groups, and the shortest contact between those is Cl–F at 3.04 Å.", "No moments survive from a start with parallel spins.", "The band gap is indirect, from a point near k = (0, 0, 0.4) to Γ. The least direct gap lies at Γ. Here k is in the reciprocal axes of the conventional cell."]}, "run_times": {"relaxation_and_ground_state": ["r²SCAN+rVV10 single point, 2 runs (20 atoms, 16 k-points, spin-polarised): 38 to 43 s each on 4 vCPUs (Intel Xeon).", "r²SCAN+rVV10 relaxation, 7 runs (20 atoms): from 8 s (24 k-points, 2 steps) to 22 s (16 k-points, 10 steps) on 16 vCPUs (Intel Xeon), summing to 1.7 min.", "r²SCAN+rVV10 single point with band energies, 2 runs (20 atoms, 16 k-points): 7 s (bands at 16 k-points) and 19 s (bands at 57 k-points) on 16 vCPUs (Intel Xeon).", "Together these used 39 vCPU-minutes."]}}